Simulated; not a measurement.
{"formula": "Pt2Si", "space_group": "P-62m", "property": "Seebeck coefficient against doping and temperature", "of": {"carriers": "electrons"}, "method": {"name": "Boltzmann equation at a constant relaxation time, on r²SCAN's bands with spin–orbit coupling", "program": "The DFT code and BoltzTraP2 26.3.1", "known_error": "In our tests on six undoped semimetals at 300 K, it had the wrong sign in four, and missed the measured coefficients by 9 to 177 μV/K. In later tests with the DFT code on ScAs and WSi₂, whose bands overlap by over 1 eV, it had the right signs, and missed their small coefficients by up to 7 μV/K. Our only test on a doped crystal whose bands overlap by over 0.1 eV in r²SCAN was Cu₃SbSe₄, which is really a semiconductor, and there it missed measured coefficients by up to 340 μV/K."}, "notes": ["Each mass is that of one parabolic band with as many electrons and the same conductivity or Seebeck coefficient. Those are of the electrons alone, and count the undoped crystal's own among them.", "The values without an axis are for grains of all orientations side by side.", "While one sign of carrier conducts, the coefficient depends on how the relaxation time changes with energy, and not on its length. The second set of values has scattering in proportion to the density of states, which in doped crystals missed measurements by more, nearly always falling short, and sometimes had the wrong sign. Among undoped semimetals it had the measured sign in CoSi, NbP, NbAs, TaAs and ScAs, but on r²SCAN's bands not in Fe₂VAl.", "Doping only moves the Fermi level in the static crystal's bands, which is crude at 10²¹ per cm³. Phonon drag and polarons are left out, and whether the crystal can be so doped or so heated isn't calculated.", "The remaining notes are on the crystal's structure and ground state.", "A real form can lie above another if it is made at high pressure or temperature. DFT can also misrank two forms, as r²SCAN puts rutile above anatase, and hcp Co above bcc."], "caution": "Some of these results are doubtful; see the notes after them.", "values": {"net_doping_per_cm3": [1e+18, 1e+19, 1e+20, 1e+21], "seebeck_coefficient_microvolt_per_K": {"300 K": [7, 7, 7, 8], "600 K": [14, 14, 14, 15], "900 K": [19, 19, 19, 18]}, "seebeck_coefficient_with_scattering_by_density_of_states_microvolt_per_K": {"300 K": [-3, -3, -2, 0], "600 K": [-6, -6, -6, -8], "900 K": [-15, -15, -15, -18]}, "seebeck_coefficient_by_axis_microvolt_per_K": {"a": {"300 K": [5, 5, 5, 4], "600 K": [9, 9, 9, 7], "900 K": [12, 12, 11, 8]}, "c": {"300 K": [10, 10, 11, 14], "600 K": [21, 21, 21, 26], "900 K": [29, 29, 30, 34]}}, "conductivity_over_relaxation_time_1e18_per_ohm_m_s": {"300 K": [280, 280, 270, 250], "600 K": [270, 270, 270, 250], "900 K": [270, 270, 270, 250]}, "conductivity_over_relaxation_time_by_axis_1e18_per_ohm_m_s": {"a": {"300 K": [240, 240, 230, 220], "600 K": [240, 240, 240, 230], "900 K": [240, 240, 240, 230]}, "c": {"300 K": [360, 360, 350, 310], "600 K": [350, 350, 350, 310], "900 K": [340, 340, 340, 300]}}, "undoped_seebeck_coefficient_microvolt_per_K": {"300 K": 7, "600 K": 14, "900 K": 19}, "undoped_seebeck_coefficient_with_scattering_by_density_of_states_microvolt_per_K": {"300 K": -3, "600 K": -6, "900 K": -15}, "undoped_seebeck_coefficient_by_axis_microvolt_per_K": {"a": {"300 K": 5, "600 K": 9, "900 K": 12}, "c": {"300 K": 10, "600 K": 21, "900 K": 29}}, "undoped_conductivity_over_relaxation_time_1e18_per_ohm_m_s": {"300 K": 280, "600 K": 270, "900 K": 270}, "undoped_conductivity_over_relaxation_time_by_axis_1e18_per_ohm_m_s": {"a": {"300 K": 240, "600 K": 240, "900 K": 240}, "c": {"300 K": 360, "600 K": 350, "900 K": 340}}, "undoped_carriers_of_each_sign_per_cm3": {"300 K": 1.8e+21, "600 K": 1.9e+21, "900 K": 1.9e+21}, "fermi_level_above_the_conduction_band_bottom_eV": {"300 K": [1.07, 1.07, 1.08, 1.15], "600 K": [1.07, 1.07, 1.08, 1.16], "900 K": [1.08, 1.08, 1.09, 1.16]}, "conductivity_mass_in_electron_masses": {"300 K": [0.42, 0.42, 0.42, 0.43], "600 K": [0.42, 0.42, 0.42, 0.44], "900 K": [0.43, 0.43, 0.43, 0.44]}, "seebeck_mass_in_electron_masses": {"300 K": [0.62, 0.62, 0.63, 0.65], "600 K": [0.63, 0.63, 0.64, 0.65], "900 K": [0.64, 0.64, 0.65, 0.66]}, "overlap_of_these_bands_eV": 1.49}, "structure": {"cell": {"a": 6.473, "c": 3.612}, "sites": [["Pt", "3f", 0.3814, 0, 0], ["Pt", "3g", 0.7238, 0, 0.5], ["Si", "1a", 0, 0, 0], ["Si", "2d", "1/3", "2/3", 0.5]], "relaxed_in": "r²SCAN", "starting_structure": "a calculated one from the Materials Project"}, "ground_state": {"method": "r²SCAN", "program": "dft", "energy_above_hull_meV_per_atom": 122, "magnetic_order": "none"}, "notes_on_the_results": {"notes": ["The undoped crystal's own electrons and holes change the coefficient by 10 μV/K or more up to 10²¹ per cm³ at 300 K, up to 10²¹ at 600 K and up to 10²¹ at 900 K, and the second set's often at heavier doping and lower temperature too. Those values, of which some even have their sign reversed, hang on the overlap, and on giving electrons and holes the same relaxation time. HSE06 gives these bands no gap.", "The bands have an overlap of 1.49 eV, against an overlap of 1.48 eV without spin–orbit coupling. A narrow gap or an overlap can change much with the method, and these results with it.", "Within 0.3 eV of their bottom, the conduction bands have minima at Γ (one valley).", "BoltzTraP2 interpolated the bands from 721 k-points that symmetry leaves distinct, and misses further points in and around the overlap by about 5 meV.", "If the real crystal has a gap, even HSE06 may leave it too narrow or closed, since the structure was relaxed without one, which can move the bonds that set it.", "The undoped values hang on the overlap, and the coefficient above all on the assumption that electrons and holes have the same relaxation time. At 300, 600 and 900 K the two sets disagree even in its sign, so the bands alone don't settle it.", "No doping that was calculated gives the coefficient the carriers' own sign, so they have no power factor.", "The remaining notes are on the crystal's structure and ground state.", "The crystal lies 122 meV per atom above another structure of this formula, a measured one (COD 1539010) in space group I4/mmm."]}, "run_times": {"this_property": ["r²SCAN+SOC single point with band energies, 4 runs (9 atoms, 588 k-points): from 23 s (bands at 42 k-points) to 65 s (bands at 260 k-points) on 16 vCPUs (AMD EPYC), summing to 3.2 min.", "BoltzTraP2, band interpolation and Boltzmann transport (9 atoms, 24 bands, 721 irreducible k-points): 33 s on 4 vCPUs (AMD EPYC).", "BoltzTraP2, band interpolation and search for valleys (9 atoms, 24 bands, 721 irreducible k-points): 23 s on 4 vCPUs (AMD EPYC).", "Together these used 55 vCPU-minutes."]}}